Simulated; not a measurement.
{"formula": "SrTa2V2O11", "space_group": "Cm", "property": "infrared spectrum", "method": {"name": "r²SCAN, from the harmonic vibrations at Γ and the Born charges", "program": "dft", "known_error": "In our tests of r²SCAN on 200 measured infrared and Raman lines of 41 crystals, half of the frequencies were within 1.6% and nine in ten within 7%, soft ones worst, but no intensity was compared with a measurement."}, "notes": ["By symmetry, the optical modes are 27A′ + 18A″, seen in both Raman and infrared spectra.", "Only a few kinds of bond are examined in naming a mode's motion, so it may also stretch others.", "The lines are at their harmonic, transverse frequencies, and a negative one is imaginary. Stability away from Γ wasn't calculated. Intensities are areas, averaged over directions and for a mole of the formula as it's written. A relative one has the largest as 100. Brackets give the direction of the field that is absorbed. Only the main shares of the kinetic energy are given.", "The values leave out spin–orbit coupling.", "The remaining notes are on the crystal's structure and ground state.", "In our tests on thirteen oxides of pentavalent V, the gap in r²SCAN was from 13% narrower than the measured one to 30% wider, and more often wider."], "caution": "Some of these results are doubtful; see the notes after them.", "values": {"infrared_active_lines": 45, "strongest_line_cm-1": null, "as_calculated_for_the_unstable_structure": {"strongest_line_cm-1": 635, "its_intensity_km_per_mol": 5885, "total_intensity_km_per_mol": 27179, "highest_polar_longitudinal_frequency_cm-1": 1045, "lines": [{"frequency_cm-1": -39, "symmetry": "A″ (∥ b)", "relative_intensity": 0, "raman_active": true, "kinetic_energy": "Sr 46%, O 46%"}, {"frequency_cm-1": 52, "symmetry": "A″ (∥ b)", "relative_intensity": 0, "raman_active": true, "kinetic_energy": "O 91%"}, {"frequency_cm-1": 82, "symmetry": "A′ (⊥ b)", "relative_intensity": 0, "raman_active": true, "kinetic_energy": "O 50%, Sr 21%, Ta 16%"}, {"frequency_cm-1": 93, "symmetry": "A′ (⊥ b)", "relative_intensity": 4, "raman_active": true, "kinetic_energy": "Sr 41%, Ta 29%, O 25%"}, {"frequency_cm-1": 96, "symmetry": "A″ (∥ b)", "relative_intensity": 4, "raman_active": true, "kinetic_energy": "O 55%, Sr 30%"}, {"frequency_cm-1": 123, "symmetry": "A′ (⊥ b)", "relative_intensity": 2, "raman_active": true, "kinetic_energy": "O 55%, V 22%"}, {"frequency_cm-1": 126, "symmetry": "A″ (∥ b)", "relative_intensity": 5, "raman_active": true, "kinetic_energy": "O 80%", "motion": "turns VO₄ groups"}, {"frequency_cm-1": 128, "symmetry": "A″ (∥ b)", "relative_intensity": 0, "raman_active": true, "kinetic_energy": "O 78%", "motion": "turns VO₄ groups"}, {"frequency_cm-1": 153, "symmetry": "A″ (∥ b)", "relative_intensity": 5, "raman_active": true, "kinetic_energy": "O 89%"}, {"frequency_cm-1": 158, "symmetry": "A″ (∥ b)", "relative_intensity": 20, "raman_active": true, "kinetic_energy": "O 72%, Ta 17%"}, {"frequency_cm-1": 161, "symmetry": "A′ (⊥ b)", "relative_intensity": 10, "raman_active": true, "kinetic_energy": "Sr 51%, O 25%"}, {"frequency_cm-1": 162, "symmetry": "A′ (⊥ b)", "relative_intensity": 24, "raman_active": true, "kinetic_energy": "Sr 38%, O 36%, Ta 16%"}, {"frequency_cm-1": 183, "symmetry": "A″ (∥ b)", "relative_intensity": 6, "raman_active": true, "kinetic_energy": "O 89%"}, {"frequency_cm-1": 190, "symmetry": "A′ (⊥ b)", "relative_intensity": 0, "raman_active": true, "kinetic_energy": "O 78%, Ta 16%"}, {"frequency_cm-1": 205, "symmetry": "A″ (∥ b)", "relative_intensity": 0, "raman_active": true, "kinetic_energy": "O 89%", "motion": "turns VO₄ groups"}, {"frequency_cm-1": 207, "symmetry": "A′ (⊥ b)", "relative_intensity": 2, "raman_active": true, "kinetic_energy": "O 42%, Ta 36%, V 17%"}, {"frequency_cm-1": 221, "symmetry": "A′ (⊥ b)", "relative_intensity": 0, "raman_active": true, "kinetic_energy": "O 51%, V 27%, Ta 20%"}, {"frequency_cm-1": 232, "symmetry": "A′ (⊥ b)", "relative_intensity": 4, "raman_active": true, "kinetic_energy": "O 42%, Ta 39%, V 18%"}, {"frequency_cm-1": 237, "symmetry": "A′ (⊥ b)", "relative_intensity": 8, "raman_active": true, "kinetic_energy": "O 59%, V 20%, Ta 19%"}, {"frequency_cm-1": 237, "symmetry": "A″ (∥ b)", "relative_intensity": 3, "raman_active": true, "kinetic_energy": "Ta 63%, O 35%"}, {"frequency_cm-1": 280, "symmetry": "A′ (⊥ b)", "relative_intensity": 5, "raman_active": true, "kinetic_energy": "Ta 53%, O 29%, V 19%"}, {"frequency_cm-1": 292, "symmetry": "A′ (⊥ b)", "relative_intensity": 3, "raman_active": true, "kinetic_energy": "O 88%"}, {"frequency_cm-1": 293, "symmetry": "A″ (∥ b)", "relative_intensity": 4, "raman_active": true, "kinetic_energy": "O 83%"}, {"frequency_cm-1": 350, "symmetry": "A′ (⊥ b)", "relative_intensity": 2, "raman_active": true, "kinetic_energy": "O 95%", "motion": "bends VO₄ groups"}, {"frequency_cm-1": 350, "symmetry": "A″ (∥ b)", "relative_intensity": 0, "raman_active": true, "kinetic_energy": "O 97%", "motion": "bends VO₄ groups"}, {"frequency_cm-1": 354, "symmetry": "A′ (⊥ b)", "relative_intensity": 11, "raman_active": true, "kinetic_energy": "O 78%"}, {"frequency_cm-1": 386, "symmetry": "A′ (⊥ b)", "relative_intensity": 0, "raman_active": true, "kinetic_energy": "O 97%", "motion": "bends VO₄ groups"}, {"frequency_cm-1": 387, "symmetry": "A″ (∥ b)", "relative_intensity": 0, "raman_active": true, "kinetic_energy": "O 96%", "motion": "bends VO₄ groups"}, {"frequency_cm-1": 411, "symmetry": "A′ (⊥ b)", "relative_intensity": 0, "raman_active": true, "kinetic_energy": "O 85%", "motion": "bends VO₄ groups"}, {"frequency_cm-1": 416, "symmetry": "A′ (⊥ b)", "relative_intensity": 0, "raman_active": true, "kinetic_energy": "O 79%, V 18%", "motion": "bends VO₄ groups"}, {"frequency_cm-1": 421, "symmetry": "A″ (∥ b)", "relative_intensity": 0, "raman_active": true, "kinetic_energy": "O 69%, V 30%", "motion": "bends VO₄ groups"}, {"frequency_cm-1": 432, "symmetry": "A″ (∥ b)", "relative_intensity": 0, "raman_active": true, "kinetic_energy": "O 76%, V 24%", "motion": "bends VO₄ groups"}, {"frequency_cm-1": 439, "symmetry": "A′ (⊥ b)", "relative_intensity": 0, "raman_active": true, "kinetic_energy": "O 82%", "motion": "bends VO₄ groups"}, {"frequency_cm-1": 444, "symmetry": "A′ (⊥ b)", "relative_intensity": 2, "raman_active": true, "kinetic_energy": "O 87%", "motion": "bends VO₄ groups"}, {"frequency_cm-1": 635, "symmetry": "A″ (∥ b)", "relative_intensity": 100, "raman_active": true, "kinetic_energy": "O 91%", "motion": "stretches Ta–O"}, {"frequency_cm-1": 640, "symmetry": "A′ (⊥ b)", "relative_intensity": 95, "raman_active": true, "kinetic_energy": "O 92%", "motion": "stretches Ta–O"}, {"frequency_cm-1": 718, "symmetry": "A′ (⊥ b)", "relative_intensity": 8, "raman_active": true, "kinetic_energy": "O 69%, V 30%", "motion": "stretches V–O antisymmetrically"}, {"frequency_cm-1": 719, "symmetry": "A″ (∥ b)", "relative_intensity": 10, "raman_active": true, "kinetic_energy": "O 68%, V 31%", "motion": "stretches V–O antisymmetrically"}, {"frequency_cm-1": 741, "symmetry": "A″ (∥ b)", "relative_intensity": 23, "raman_active": true, "kinetic_energy": "O 71%, V 29%", "motion": "stretches V–O antisymmetrically"}, {"frequency_cm-1": 742, "symmetry": "A′ (⊥ b)", "relative_intensity": 22, "raman_active": true, "kinetic_energy": "O 71%, V 28%", "motion": "stretches V–O antisymmetrically"}, {"frequency_cm-1": 821, "symmetry": "A′ (⊥ b)", "relative_intensity": 67, "raman_active": true, "kinetic_energy": "O 86%", "motion": "stretches V–O"}, {"frequency_cm-1": 945, "symmetry": "A′ (⊥ b)", "relative_intensity": 2, "raman_active": true, "kinetic_energy": "O 99%", "motion": "stretches V–O symmetrically"}, {"frequency_cm-1": 966, "symmetry": "A′ (⊥ b)", "relative_intensity": 4, "raman_active": true, "kinetic_energy": "O 83%, V 16%", "motion": "stretches V–O"}, {"frequency_cm-1": 974, "symmetry": "A′ (⊥ b)", "relative_intensity": 1, "raman_active": true, "kinetic_energy": "O 72%, V 28%", "motion": "stretches V–O antisymmetrically"}, {"frequency_cm-1": 1040, "symmetry": "A′ (⊥ b)", "relative_intensity": 0, "raman_active": true, "kinetic_energy": "O 95%", "motion": "stretches Ta–O"}]}}, "structure": {"cell": {"a": 9.527, "b": 5.549, "c": 9.514, "beta": 109.22}, "sites": [["Sr", "2a", 0, 0, 0], ["Ta", "2a", 0.0859, 0, 0.3893], ["Ta", "2a", 0.8267, 0, 0.6119], ["V", "2a", 0.3656, 0, 0.1852], ["V", "2a", 0.5732, 0, 0.8155], ["O", "2a", 0.2314, 0, 0.2703], ["O", "2a", 0.2725, 0, 1.0067], ["O", "2a", 0.5995, 0, -0.0059], ["O", "2a", 0.746, 0, 0.7883], ["O", "2a", 0.9286, 0, 0.4703], ["O", "4b", 0.1931, 0.2504, 0.5156], ["O", "4b", 0.4743, 0.2596, 0.2268], ["O", "4b", 0.4739, 0.2594, 0.7453]], "relaxed_in": "r²SCAN", "starting_structure": "a calculated one from the Open Quantum Materials Database"}, "ground_state": {"method": "r²SCAN", "program": "dft", "energy_above_hull_meV_per_atom": 0, "magnetic_order": "none"}, "notes_on_the_results": {"notes": ["The second strongest line, at 640 cm⁻¹, is 95% as strong as the strongest, so a small error could make them change places. No line or strength counts as a value, since the structure is unstable.", "The Born charges, as means over directions and each element's atoms, are 2.64 for Sr, 8.30 for Ta, 4.30 for V and −2.53 for O. A line's dipole needn't follow from the mean Born charges, since their principal values run from −6.92 to −0.70 for O.", "An imaginary frequency means that in r²SCAN the crystal would distort along that vibration. Moving the atoms along the vibration at 39i cm⁻¹ would lower the space group to P1."]}, "run_times": {"this_property": ["r²SCAN DFPT Γ-point phonons, permittivity and Born charges with their ground state (16 atoms, 32 k-points, further k-points of its own for the field's response): 38 s on 16 vCPUs (AMD EPYC).", "r²SCAN DFPT Γ-point phonons with their ground state (16 atoms, 192 k-points): 1.7 min on 16 vCPUs (AMD EPYC).", "Together these used 37 vCPU-minutes."]}}